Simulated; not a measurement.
{"formula": "Ba3Ga3NbSi2O14", "space_group": "P321", "property": "vacancy", "of": {"defect": "Nb vacancy", "charge": 0}, "method": {"name": "r²SCAN supercell, relaxed in a fixed cell", "program": "dft", "known_error": "In 25 pure metals the vacancy's energy was 0.3 eV from the measured one on average and up to 1.1 eV off, and five vacancies other than O's in compounds with a gap were 0.2 to 1.1 eV too low; no alloy or metallic compound was checked, and of magnetic compounds only two oxides, whose O vacancies were 0.3 and 0.9 eV too high."}, "notes": ["It is in a supercell of 69 atoms that repeats every 10.0 Å.", "In the compound the chemical potential of Nb is at most its element's, and wherever it is lower, the vacancy costs less by as much.", "Only the neutral defect was calculated, though in a crystal with a gap a charged one may cost less.", "The remaining notes are on the crystal's structure and ground state.", "In a wide-gap oxide of Ti, V, Nb, Ta, Mo or W, the gap in r²SCAN is typically 0 to 15% below the measured edge of absorption, by our tests."], "caution": "Some of these results are doubtful; see the notes after them.", "structure": {"cell": {"a": 8.537, "c": 5.2}, "sites": [["Ba", "3e", 0.4305, 0, 0], ["Ga", "3f", 0.7438, 0, 0.5], ["Nb", "1a", 0, 0, 0], ["Si", "2d", "1/3", "2/3", 0.4805], ["O", "2d", "1/3", "2/3", 0.7872], ["O", "6g", 0.1096, 0.8925, 0.7737], ["O", "6g", 0.1758, 0.701, 0.3549]], "relaxed_in": "r²SCAN", "starting_structure": "a calculated one from the Materials Project"}, "values": {"formation_energy_with_its_atom_put_in_its_element_eV": 15.09, "the_same_with_no_atom_moved_eV": 18.61, "element_as": "bcc Nb (space group Im-3m)", "change_of_net_moment_muB": 1.0}, "ground_state": {"method": "r²SCAN", "program": "dft", "energy_above_hull_meV_per_atom": 0, "magnetic_order": "none"}, "notes_on_the_results": {"notes": ["Relaxing moves the nearest atoms: 6 O by between 0.86 Å inwards and 0.62 Å outwards. That counts only the distance from the site, and the whole move is up to 1.76 Å. The distances that shorten by 0.4 Å or more, to under 3.6 Å, are 3 Ga–O from 3.06 to 1.88 Å, 2 O–O from 2.85 to 1.35 Å, 1 Ba–O from 3.76 to 2.84 Å, 2 Ba–O from 3.76 to 3.22 Å, 1 Ba–O from 3.92 to 3.34 Å, 1 Ga–Ga from 3.79 to 3.07 Å and 18 more, which may include new bonds. Further out, 1 Ba and 1 Ga move by 0.7 Å.", "The crystal's gap in r²SCAN is 4.09 eV, and the vacancy leaves 2.0 electrons in it, about 0.4 eV above the valence band, and 1.0 empty states in it, about 0.8 eV above the valence band. Further filled levels lie up to about 0.2 eV above the valence band.", "Many real oxides, nitrides and halides trap a hole on one or two anions beside a cation's vacancy, and a functional without exact exchange tends to spread it. So such a vacancy's empty levels may lie much deeper in the gap, and nothing here shows that it is a shallow acceptor.", "A learned potential (PET-OMat) gave DFT its first guess. It also pushed the atoms around this vacancy to look for other minima, and the lowest that it reached in that way led DFT to a higher form. Six further starting structures for DFT had a new bond or two between the vacancy's anions, or one anion moved into the empty site. One of the first kind gave the lowest form. Also relaxed: the same site from a pushed guess, 0.12 eV higher (its largest move is O's 1.54 Å, its shortest new contact is O–O at 1.28 Å and its highest filled level lies about 0.5 eV above the valence band); the same site from a starting structure with bonded anions, 0.42 eV higher (its largest move is O's 1.07 Å, its shortest new contact is O–O at 1.34 Å and its highest filled level lies about 0.4 eV above the valence band); the same site from a starting structure with bonded anions, 0.55 eV higher (its largest move is O's 1.87 Å, its shortest new contact is O–O at 1.33 Å and its highest filled level lies about 0.5 eV above the valence band); the same site from a starting structure with bonded anions, 0.59 eV higher; the same site from the undistorted crystal, 2.15 eV higher."]}, "run_times": {"this_property": ["The learned potential PET-OMat, relaxations of a supercell with a vacancy (68 atoms, 1 defect position): 79 s on 16 vCPUs (AMD EPYC).", "r²SCAN relaxation in a fixed cell, 17 runs (2×2×2 k-mesh): from 30 s (68 atoms, 10 steps) to 2.9 min (68 atoms, spin-polarised, 15 steps) on 16 vCPUs (AMD EPYC), summing to 27 min.", "r²SCAN single point, 20 runs (68 atoms, spin-polarised): from 17 s to 74 s (both of those: 2×2×2 k-mesh) on 16 vCPUs (AMD EPYC), summing to 14 min.", "r²SCAN single point, 2 runs (23 atoms): 17 s (24 k-points) and 33 s (81 k-points) on 4 vCPUs (AMD EPYC).", "Together these used 11 vCPU-hours.", "Its runs, timed or not, include those on the perfect crystal, but not any shared ones behind its element's energy."]}}